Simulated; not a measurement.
{"step": "N2H4* → 2 NH2*", "covered_by": "NH*, 8 in the cell, or 7.1 a nm²", "face": "Mo(110)", "about": "Part of a network of reactions for the thermal atomic layer deposition of Mo on itself. The slab was cut from the crystal at rev-vdW-DF2's lattice (a = 3.149 Å), and is 6.7 Å thick, with its lowest 50% of atoms held. In rev-vdW-DF2's tests of this slab with Cl, CO and an adatom, a finer k-mesh than the energies' moved an energy of adsorption by up to 0.03 eV (1.5%), a wider cell (where the site was the same) by 0.02 eV (0.8%), and more held layers by 0.02 eV (0.9%), where the percentages are of those energies' mean size. ", "method": "Plane-wave PAW DFT in our DFT code. rev-vdW-DF2 made the structures and vibrations, from starts that learned potentials proposed, and r²SCAN+rVV10, optB88-vdW and RPBE are single points on those structures. optB88-vdW is close kin to rev-vdW-DF2, so their agreement shows little. RPBE has no dispersion, so it binds large fragments too weakly, to the slab and to each other. A star marks what is adsorbed. Energies are electronic, with no zero-point energy unless they say so. PET-MAD ran with D3 dispersion. The slab is Mo64, with its lowest 32 atoms held, in a cell of 1.12 nm² by 22.5 Å, with a dipole correction. Its k-mesh is 2×2 shifted for structures and 3×3 for energies, which are extrapolated from a Gaussian smearing of 0.2 eV. Each energy had a search for lower electronic states. rev-vdW-DF2's also tested for a magnet, and the other methods have spin only where it found one. In a bond or a structure the slab's atoms are marked (s) and the layer's (l), and z is from the slab's highest atom under the layer alone. Atoms count as bonded within 1.22 times the sum of their covalent radii plus 0.1 Å, and hollows of different stacking aren't told apart. Wavenumbers are with the slab held still, so by the reduced mass the stretch of a bond to one of its atoms is too low, by up to about half where that atom is much the lighter. The layer is held still too, so the stretch of a heavy atom's bond to one of its light atoms can be several times too low. The layer's copies are spectators, and whatever the equation names is added to them. Every structure has that same count, which stay whole on the slab but are arranged anew, and its energy is taken against the layer alone, as its own search arranged it, which needn't be the lowest way. What is added can squeeze the spectators into the rest of a small cell, which can cost more than on a wide face at this coverage. Only a metal atom that is added, bare or in a complex, may bond to spectators, and not if one of its ligands is their like. Any other bond to one counts as another species, and so as another step. Whether such a layer would form, or last at a process's temperature, isn't tested here. Each reactant and product is at its lowest found, in a cell of its own with the whole layer.", "the_layer_alone_in_rev-vdW-DF2": {"copies_by_their_bonds": {"N to 3 Mo": 6, "N to 4 Mo": 2}}, "search": "The learned potential PET-MAD began 18 scans and 40 guesses with the bonds half made, tried tops in 112 further arrangements of the spectators, and refined the lowest. DFT tried 3 of its lowest paths, and a lower one may exist. Moves between sites, of the spectators too, are taken to be faster than the step.", "known_errors": ["Against 15 barriers of small molecules on Ru, Rh, Ir and NiAl, derived from measurements (three are those of functionals that match molecular beams, one of them RPBE), the mean absolute error was 0.41 eV (46% of the mean size) in rev-vdW-DF2, 0.50 (55%) in r²SCAN+rVV10, 0.35 (39%) in optB88-vdW and 0.16 (18%) in RPBE. On average rev-vdW-DF2 put the 7 from the gas 0.56 eV (77%) too low, the 5 splittings on the surface 0.29 eV (31%) too low and the 3 recombinations 0.28 eV (22%) too high. In rev-vdW-DF2, 29 differences between them of over 0.2 eV (0.87 on average) were 58% off, and 86% had the right sign. So rev-vdW-DF2 missed our pass mark (0.2 eV and 25%, with differences under 50% off and 85% right in sign). RPBE met it. Trends between faces are barely tested. No measured case had a halogen, a precursor or a large ligand, or was on Mo or a silicide.", "That check is of clean faces. Among spectators only two values were checked, water's binding among O on Ru and CO's barrier to burning among O on Rh (with 0.44 of a layer, against the measured 0.5), and the mean absolute error was 0.18 eV (20% of the mean size) in rev-vdW-DF2, 0.33 (37%) in r²SCAN+rVV10, 0.18 (21%) in optB88-vdW and 0.27 (30%) in RPBE. These are too few for a pass.", "A lower arrangement may exist. A fragment that is no step's reactant has seldom had such a start.", "Of 161 random states and tops on covered faces, a search twice as long from another seed found one lower by over 0.1 eV for 29 (18%), by 1.12 eV at most, and only a higher one for 25. It found one for 1 of the 2 that had none.", "In 14 random cases with no spin in the narrower cells, VASP's r²SCAN+rVV10 gave the saddles' heights over their two ends within 0.008 eV of this program's on average (1.0% of their mean size), and 0.04 eV at worst."], "outcome": "The top is a saddle that was converged on DFT's forces, with a negative curvature along its mode. DFT relaxations from its two sides gave the structures before and after it. Those could stop at 0.05 eV/Å, so either may be a shelf and no true minimum.", "top_above_the_reactants_eV": {"covered": {"rev-vdW-DF2": 0.29, "r²SCAN+rVV10": 0.37, "optB88-vdW": 0.24, "RPBE": 0.28, "range": "0.13 eV, 44% of their mean size (0.13 eV without RPBE)"}, "clean": {"rev-vdW-DF2": 0.28, "r²SCAN+rVV10": 0.39, "optB88-vdW": 0.24, "RPBE": 0.27}}, "top_above_the_free_molecule_eV": {"covered": {"r²SCAN+rVV10": -0.7, "optB88-vdW": -0.81, "RPBE": 0.13, "signs": "differ, but only by RPBE's"}, "clean": {"rev-vdW-DF2": -1.45, "r²SCAN+rVV10": -1.49, "optB88-vdW": -1.47, "RPBE": -0.64}}, "top_above_the_products_eV": {"covered": {"rev-vdW-DF2": 3.17, "r²SCAN+rVV10": 3.5, "optB88-vdW": 3.16, "RPBE": 3.02, "range": "0.48 eV, 15% of their mean size (0.34 eV without RPBE)"}, "clean": {"rev-vdW-DF2": 2.93, "r²SCAN+rVV10": 3.17, "optB88-vdW": 2.94, "RPBE": 2.84}}, "reaction_energy_eV": {"covered": {"rev-vdW-DF2": -2.88, "r²SCAN+rVV10": -3.13, "optB88-vdW": -2.93, "RPBE": -2.74, "range": "0.39 eV, 13% of their mean size (0.25 eV without RPBE)", "signs": "agree"}, "clean": {"rev-vdW-DF2": -2.65, "r²SCAN+rVV10": -2.78, "optB88-vdW": -2.7, "RPBE": -2.57}}, "rise_of_the_top_from_the_clean_face_eV": {"r²SCAN+rVV10": 0.79, "optB88-vdW": 0.66, "signs": "agree"}, "rates": {"about": "By transition-state theory, at kT/h over the highest in free energy of the top and the two sides, with no tunnelling, diffusion or count of equivalent paths. Where two fragments meet, a constant is per site, and is to be multiplied by both coverages. The adsorbate's atoms vibrate harmonically on a rigid slab, with imaginary modes and those under 50 cm⁻¹ raised to that, which understates the entropy of what is loosely bound. They leave out the layer's own vibrations and the entropy of its arrangements.", "°C": [200, 300, 400], "forward": {"rev-vdW-DF2_zero_point_change_to_the_top_eV": -0.1, "rev-vdW-DF2_prefactor_over_the_top_at_300_°C_per_s": "1.6e+13", "log10_rate_constant_per_s": {"rev-vdW-DF2": [11.1, 11.6, 11.9], "r²SCAN+rVV10": [10.3, 10.9, 11.3], "optB88-vdW": [11.7, 12.0, 12.3], "RPBE": [11.2, 11.6, 11.9], "range": [1.4, 1.1, 1.0], "range_without_RPBE": [1.4, 1.1, 1.0]}}, "backward": {"rev-vdW-DF2_zero_point_change_to_the_top_eV": -0.03, "rev-vdW-DF2_prefactor_over_the_top_at_300_°C_per_s": "2.9e+13", "log10_rate_constant_per_s": {"rev-vdW-DF2": [-20.0, -14.1, -10.0], "r²SCAN+rVV10": [-23.6, -17.1, -12.5], "optB88-vdW": [-20.0, -14.1, -10.0], "RPBE": [-18.5, -12.9, -8.9], "range": [5.1, 4.2, 3.6], "range_without_RPBE": [3.6, 3.0, 2.5]}}, "from_the_gas": {"about": "Of an ideal gas that is trapped at every collision, and then either leaves or takes this step, on 15 sites a nm². It assumes a free way to where the path begins, which may be a ready hole in the layer, so the real chance may be orders of magnitude lower.", "collisions_per_site_and_s_at_10_Pa": [14000.0, 13000.0, 12000.0], "log10_chance_per_collision_if_the_way_in_is_free": {"rev-vdW-DF2": [0.0, 0.0, 0.0], "r²SCAN+rVV10": [0.0, 0.0, 0.0], "optB88-vdW": [0.0, 0.0, 0.0], "RPBE": [-4.9, -4.7, -4.4], "range": [4.9, 4.7, 4.4], "range_without_RPBE": [0.0, 0.0, 0.0]}}}, "in_rev-vdW-DF2": {"apart": {"N2H4*": "N to 1 Mo (×2)", "NH2*": "N to 2 Mo"}, "along_the_path": {"before": {"eV_against_the_top_on_the_structures_mesh": -0.29, "parting_N1–N4_Å": 1.46, "bonded": "N to 1 Mo (×2)"}, "top": {"eV_against_the_top_on_the_structures_mesh": 0.0, "parting_N1–N4_Å": 1.79, "bonded": "N to 1 Mo (×2)"}, "after": {"eV_against_the_top_on_the_structures_mesh": -2.77, "parting_N1–N4_Å": 2.93, "bonded": "N to 2 Mo (×2)"}}, "at_the_top": {"bonds_to_the_slab_Å": {"N1–Mo(s)": [2.19], "N4–Mo(s)": [2.16]}, "own_bonds_Å": {"N1–H2": 1.03, "N1–H3": 1.03, "N1–N4": 1.79, "N4–H5": 1.03, "N4–H6": 1.03}, "bader_charge_e": -0.27, "bader_charges_e": {"N1": -0.83, "H2": 0.36, "H3": 0.33, "N4": -0.84, "H5": 0.35, "H6": 0.36}, "work_function_eV": {"the_layer_alone": 3.26, "with_it": 2.66}, "wavenumbers_cm-1": "520i 99 124 182 359 389 478 509 811 875 891 927 1427 1458 3245 3285 3382 3398", "to_the_nearest_spectators_Å": ["H6–N(l) 2.90", "N1–N(l) 3.04", "H5–N(l) 3.38"], "structure_Å": "N1 0.00 0.00 2.02; H2 0.09 0.95 2.39; H3 0.35 -0.66 2.73; N4 -1.78 -0.19 1.97; H5 -1.94 -1.05 2.52; H6 -2.14 0.62 2.50; Mo(s) 0.66 -0.33 -0.05; Mo(s) -2.26 -0.24 -0.14; N(l) -1.57 3.11 1.14; N(l) 2.36 -1.58 0.95; N(l) -2.19 -4.13 1.14"}}, "doubts": ["The barrier to getting through the layer from the gas has no estimate here, and may be what limits this step."], "run_times": ["a search for a fragment's layers with the learned potential PET-MAD (100 atoms): 1,037 s on 16 vCPUs (AMD EPYC).", "anneals by molecular dynamics, and relaxations with a learned potential, and not DFT (80 atoms): 88 s on one shared H100.", "relaxations with a learned potential, and not DFT (80 atoms): 1 s on one shared H100.", "rev-vdW-DF2 relaxation of a slab in our DFT code, 5 runs (80 atoms): 45 to 94 s each on 16 vCPUs (AMD EPYC).", "rev-vdW-DF2 single point on a slab in our DFT code, with a search for lower electronic states, 3 runs (80 to 86 atoms): 21 to 327 s each on 16 vCPUs (AMD EPYC).", "a search for a fragment's poses with the learned potential PET-MAD (70 atoms): 176 s on 16 vCPUs (AMD EPYC).", "a search for a step's saddles with the learned potential PET-MAD, 2 runs (70 to 86 atoms): 758 to 1,240 s each on 16 vCPUs (AMD EPYC).", "a search for a fragment's poses among spectators with the learned potential PET-MAD (86 atoms): 235 s on 16 vCPUs (Intel Xeon).", "rev-vdW-DF2 search for a saddle and its ends in our DFT code, with the learned potential PET-MAD choosing the steps (86 atoms): 744 s on 16 vCPUs (AMD EPYC).", "r²SCAN+rVV10 single point on a slab in our DFT code, with a search for lower electronic states, 2 runs (80 to 86 atoms): 123 to 154 s each on 16 vCPUs (AMD EPYC).", "optB88-vdW single point on a slab in our DFT code, with a search for lower electronic states, 2 runs (80 to 86 atoms): 39 to 63 s each on 16 vCPUs (AMD EPYC).", "RPBE single point on a slab in our DFT code, with a search for lower electronic states, 2 runs (80 to 86 atoms): 37 to 50 s each on 16 vCPUs (AMD EPYC).", "rev-vdW-DF2 force constants of an adsorbate by finite differences in our DFT code (86 atoms): 716 s on 16 vCPUs (AMD EPYC)."]}